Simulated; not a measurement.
{"formula": "VHBr4", "space_group": "C2/c", "property": "band gap", "method": {"name": "HSE06, without phonons or spin–orbit coupling", "program": "dft", "known_error": "In our tests on 44 magnetic insulators of 3d metals, HSE06 missed the measured gap, mostly an edge of absorption, by 0.7 eV on average, and was usually too wide."}, "notes": ["The least direct gap is taken within one spin.", "HSE06's band edges were sought on its k-mesh, at points where the ground state's bands lie at or near their edges, and where its own levels pointed to a narrower gap. So a place that symmetry doesn't fix is usually taken from those bands, and is only rough.", "HSE06 can hold up moments and open a false gap in a compound that is really a metal, as many with one d electron or a mixed valence are.", "Coordinates of k are in the reciprocal axes of the conventional cell.", "The remaining notes are on the crystal's structure and ground state.", "r²SCAN+U+rVV10 can choose the wrong magnetic order, or give one to a crystal that really has none."], "caution": "The crystal's structure or ground state is in some doubt; see the notes after the results.", "values": {"band_gap_eV": 2.41, "gap_type": "indirect, but nearly direct", "valence_top_at": "near k = (0.33, 1, 0.33)", "conduction_bottom_at": "Γ", "least_direct_gap_eV": 2.43, "least_direct_gap_at": "near k = (0.33, 1, 0.33)", "sizes_of_the_largest_moments_within_atomic_spheres_μB": {"V": 1.84}}, "structure": {"cell": {"a": 5.945, "b": 17.84, "c": 6.507, "beta": 92.38}, "sites": [["V", "4e", 0, 0.0499, 0.25], ["H", "4e", 0, 0.647, 0.25], ["Br", "8f", 0.238, 0.0488, 0.5889], ["Br", "8f", 0.251, 0.1528, 0.1108]], "relaxed_in": "r²SCAN+U+rVV10 (U = 1 eV on V)", "starting_structure": "a calculated one from the Alexandria database"}, "ground_state": {"method": "r²SCAN+U+rVV10", "program": "dft", "energy_above_hull_meV_per_atom": 52, "band_gap_eV": 1.2, "magnetic_order": "ferromagnetic", "kind_of_order_is_decided_in_this_method": false}, "notes_on_the_results": {"notes": ["Both edges belong to the majority spin.", "The remaining notes are on the crystal's structure and ground state.", "The magnetic order is undecided, since the lowest states are too close to rank with confidence."]}, "run_times": {"this_property": ["HSE06 single point with band energies (12 atoms, 36 k-points, bands at 7 k-points, spin-polarised): 60 s on 16 vCPUs (Intel Xeon)."]}}